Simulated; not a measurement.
{"formula": "VMoGaC", "space_group": "P6_3mc", "property": "optical response and colour of a metal", "method": {"name": "r²SCAN", "program": "dft", "known_error": "In our tests on 21 metals, its reflectance near 633 nm missed the measured one by 4 percentage points in the median, but by 19 to 28 in copper, TiN and AuAl₂, and in an earlier test by 38 in VN."}, "notes": ["The spectrum is that of independent particles, without local fields or spin–orbit coupling. The free electrons' damping isn't calculated, but taken as 0.1 eV. The transitions between bands are smeared by 0.1 eV, and their lifetimes, which would smooth peaks and dips, are left out.", "A reflectance is a flat surface's at normal incidence, and the colour is that of its mirror reflection in daylight. They and ε are means over polarisations. The film is free-standing and has that mean ε, and the sunlight is AM1.5G. The sphere is far smaller than the wavelength, and a value for a range is a mean over photon energy. The dip is the lowest clear local minimum from 390 to 750 nm, and its place is only rough.", "These are the figures of the magnetic order that is given, and can change much with that order. The plasma energy and colour can be far off if the moments are false.", "The lowest plasmon is taken as the first energy at which ε₁ rises through zero with an ε₂ under 2, or under 5 if that zero is sharp. The strongest peak of energy loss can lie far higher. Over 8 eV ε₁ often grazes zero, so the plasmon can be many eV wide, and another zero could have counted. Its energy hasn't been tested against measurement."], "caution": "The crystal's structure or ground state is in some doubt; see the notes after the results.", "values": {"unscreened_plasma_energy_of_free_electrons_eV": 3.93, "least_unscreened_plasma_energy_over_polarisations_eV": 1.71, "polarisation_of_plasmon_and_onset": "across c", "lowest_plasmon_eV": 20.12, "interband_onset_eV": null, "reflectance_percent": {"450 nm": 51, "550 nm": 47, "633 nm": 42, "650 nm": 42}, "permittivity_at_633_nm": {"ε1": 10, "ε2": 14}, "dip_in_reflectance": {"wavelength_nm": 650, "reflectance_percent": 42}, "interband_ε2": {"0.5 eV": 43, "0.75 eV": 38, "1 eV": 34, "1.25 eV": 25, "1.5 eV": 18, "2 eV": 15, "3 eV": 20, "5 eV": 12}, "colour_CIELAB": {"L*": 74, "a*": -2, "b*": -4, "C*": 4}, "sunlight_absorbed_by_an_opaque_piece_percent": 47, "daylight_through_a_10_nm_film_percent": 23, "width_of_hyperbolic_range_eV": 0.0, "absorption_of_a_small_sphere_in_water_um2_per_um3": {"400 to 700 nm": 10, "700 to 1350 nm": 6.0}, "mean_interband_ε2_from_800_to_2500_nm": 31}, "structure": {"cell": {"a": 2.991, "c": 12.904}, "sites": [["V", "2b", "1/3", "2/3", 0], ["Mo", "2b", "1/3", "2/3", 0.3243], ["Ga", "2b", "1/3", "2/3", 0.659], ["C", "2a", 0, 0, 0.4188]], "relaxed_in": "r²SCAN", "starting_structure": "a calculated one from the Open Quantum Materials Database"}, "ground_state": {"method": "r²SCAN", "program": "dft", "energy_above_hull_meV_per_atom": 32, "magnetic_order": "antiferromagnetic"}, "notes_on_the_results": {"notes": ["The free electrons' plasma energy is 3.93 eV (4.7 across c and 1.7 along c). The plasmon is given for light polarised across c, where the crystal conducts best. That polarisation's ε₁ first rises through zero at 1.70 eV, but with an ε₂ of 12 that is too damped to count as a plasmon. The lowest zero that is sharp, or has little loss, is the plasmon at 20.12 eV.", "Up to 8 eV, the mean ε₂ of the transitions between bands has local peaks of 21 at 2.8 eV and 17 at 5.8 eV. For light polarised across c, the ε₂ of the transitions between bands is already over 1 at 0.3 eV, the lowest energy that is looked at, so no onset is given. A clear window, in which it stays under 1 just above the plasmon, is looked for only where the plasmon lies under 5 eV.", "At 633 nm, depending on the polarisation, it reflects 39% across c and 49% along c, a contrast of 10 points.", "Between 0.5 and 5 eV, a small sphere of it in water absorbs with its most prominent peak at 1.69 eV, where its cross-section for each volume is 11 μm² per μm³ and ε is −0.43 + 12i for the polarisation that absorbs most. By 5 eV that cross-section has risen further, to 34. The sphere's plasmon needs ε₁ near −3.5 and a small ε₂.", "From 0.3 eV, the lowest energy that is looked at, to 1.70 eV, ε₁ is negative for one polarisation and positive for another, and that is the widest of several such stretches. But to count as hyperbolic it has to be larger in size than ε₂ in both, and no such range is 0.05 eV wide. Within that stretch it comes nearest at 0.30 eV, where ε is −173 + 114i across c and 37 + 90i along c.", "The remaining notes are on the crystal's structure and ground state.", "DFT often gives a metal weak moments that the real one lacks, so this one's may not be real."]}, "run_times": {"this_property": ["r²SCAN single point with independent-particle optics (8 atoms, 1,156 k-points, 99 bands, k·p interpolation between the k-points, spin-polarised): 57 s on 16 vCPUs (AMD EPYC)."]}}